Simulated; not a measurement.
{"material": "amorphous La₀.₆Sc₀.₄O₁.₅ on SiGe", "family": "amorphous insulators on silicon, germanium and other cubic channels", "design": {"channel": "SiGe", "host": "La", "guest": "Sc", "share": 0.4, "nitrogen": 0}, "what": "one cell of amorphous La₀.₆Sc₀.₄O₁.₅", "formula": "La24Sc16O60", "method": "Quenched from the melt with the learned potential PET-MAD, which also gave the vibrations, and relaxed with its cell in r²SCAN (our DFT code). The gap with vibrations is from one snapshot, so its difference from the gap at rest is noisy. A gap is at Γ. It passes over one filled level for every 20 anions, and up to as many empty ones that are spread over fewer than ten atoms. The optical permittivity is from r²SCAN in VASP.", "check_against_measurements": {"summary": "This method failed its check, against internal photoemission from one group on 12 channels and photoemission from seven groups on silicon. Between channels, a change in the insulator's conduction edge over the channel's valence edge was 0.68 eV off (root mean square), where 0.5 was allowed and predicting no change gives 0.70. A change of insulator was 0.69 eV off for electrons, against 0.64, and 0.87 for holes, against 0.92. Without silica, both were about twice as far off as predicting no change. Against internal photoemission, the conduction edges of insulators other than silica lay 0.5 eV too low on silicon, on average, and 0.5 eV too high on germanium. Barriers for holes were 0.7 eV too high on average, and Al₂O₃'s and HfO₂'s on silicon 0.9 to 2.3 eV too high. Nine of the alloy channels weren't compared, SiGe among them. The channel's gap, which the barrier for electrons subtracts, is unchecked, as are the density, the permittivity and the bonds.", "properties": {}}, "caveats": ["By our own rule, a cell is partly crystallised if its cations' strongest Bragg peak is over half a perfect crystal's. Glassy ones have 0.15 to 0.4 of it, and some lie between.", "The hybrid's gaps of these glasses can miss those of real films by about 2 eV either way. Silica's is 9.9 eV against a measured 8.9 (Afanas'ev and Stesmans, 2000)."], "quench_ps": 14.7, "partly_crystallised": false, "density_g_cm3": 5.089, "optical_permittivity_zz": 4.021, "gap_ev": {"r2scan": 3.931, "hse06": 4.927, "dielectric_dependent_pbe0": 5.657, "dielectric_dependent_pbe0_with_vibrations": 5.425}, "cations": {"La": {"anions_around": 6.125, "median_bond_angstrom": 2.447}, "Sc": {"anions_around": 5.312, "median_bond_angstrom": 2.088}}, "largest_force_left_ev_angstrom": 0.031, "structure_from_learned_potential": {"lattice_angstrom": [[11.754, 0.0, 0.0], [0.0, 11.754, 0.0], [0.0, 0.0, 11.754]], "sites_fractional": [["La", 0.1573, 0.9481, 0.118], ["La", 0.4941, 0.8271, 0.5579], ["La", 0.9866, 0.6639, 0.9706], ["Sc", 0.9672, 0.3654, 0.3999], ["Sc", 0.197, 0.9132, 0.5522], ["O", 0.4183, 0.1087, 0.8497], ["O", 0.1159, 0.7638, 0.5233], ["La", 0.7334, 0.4014, 0.2493], ["O", 0.807, 0.751, 0.0968], ["O", 0.7955, 0.9518, 0.236], ["O", 0.9445, 0.4115, 0.8286], ["O", 0.574, 0.9991, 0.5567], ["O", 0.168, 0.2073, 0.5827], ["La", 0.4241, 0.8895, 0.2413], ["O", 0.0619, 0.0005, 0.4925], ["O", 0.5272, 0.4581, 0.2612], ["O", 0.5384, 0.9126, 0.0517], ["O", 0.632, 0.7291, 0.6604], ["Sc", 0.214, 0.6538, 0.611], ["O", 0.8101, 0.5996, 0.9012], ["Sc", 0.0611, 0.3046, 0.8771], ["O", 0.612, 0.6912, 0.8957], ["La", 0.6608, 0.3347, 0.5824], ["O", 0.483, 0.744, 0.3769], ["La", 0.9824, 0.9721, 0.844], ["O", 0.2601, 0.5719, 0.2111], ["Sc", 0.7663, 0.7371, 0.7914], ["La", 0.6881, 0.041, 0.7106], ["O", 0.8793, 0.9916, 0.6695], ["O", 0.545, 0.4168, 0.8448], ["O", 0.5415, 0.6634, 0.1158], ["O", 0.3127, 0.7923, 0.6419], ["O", 0.7417, 0.905, 0.8474], ["Sc", 0.3971, 0.9934, 0.9698], ["O", 0.1018, 0.7456, 0.121], ["Sc", 0.9319, 0.5055, 0.6858], ["La", 0.93, 0.8362, 0.5396], ["Sc", 0.5204, 0.2442, 0.839], ["O", 0.0458, 0.1607, 0.7899], ["O", 0.5232, 0.2576, 0.0145], ["La", 0.9616, 0.1568, 0.5917], ["O", 0.2346, 0.8848, 0.3091], ["O", 0.2218, 0.9772, 0.9254], ["O", 0.1525, 0.9445, 0.7133], ["O", 0.7944, 0.4246, 0.4368], ["La", 0.2485, 0.1257, 0.7454], ["La", 0.7245, 0.6143, 0.5092], ["La", 0.7077, 0.0438, 0.3872], ["O", 0.3532, 0.0479, 0.1315], ["O", 0.1019, 0.555, 0.7064], ["La", 0.7413, 0.9337, 0.0437], ["O", 0.5602, 0.5108, 0.5488], ["O", 0.1477, 0.3579, 0.3675], ["La", 0.9249, 0.1605, 0.1768], ["O", 0.756, 0.1612, 0.5516], ["O", 0.6853, 0.2178, 0.8031], ["O", 0.1061, 0.114, 0.2116], ["O", 0.3348, 0.3419, 0.1681], ["O", 0.7512, 0.8315, 0.4396], ["Sc", 0.6998, 0.6339, 0.0328], ["La", 0.5116, 0.5749, 0.7382], ["Sc", 0.475, 0.7568, 0.9788], ["O", 0.2137, 0.3489, 0.8085], ["O", 0.3813, 0.2396, 0.3961], ["O", 0.3233, 0.5455, 0.701], ["O", 0.9929, 0.3863, 0.5755], ["La", 0.3462, 0.4366, 0.3516], ["Sc", 0.2436, 0.659, 0.0618], ["La", 0.4744, 0.1932, 0.2004], ["Sc", 0.5527, 0.6266, 0.2767], ["O", 0.513, 0.0461, 0.3405], ["O", 0.9358, 0.3796, 0.2302], ["O", 0.962, 0.1999, 0.3922], ["O", 0.8657, 0.6665, 0.6404], ["O", 0.9356, 0.0102, 0.0343], ["O", 0.9352, 0.7848, 0.8364], ["O", 0.4157, 0.8576, 0.8539], ["O", 0.7007, 0.2037, 0.248], ["O", 0.7171, 0.6268, 0.2957], ["La", 0.1918, 0.3953, 0.599], ["La", 0.1795, 0.1442, 0.3882], ["La", 0.7562, 0.3935, 0.8843], ["Sc", 0.8118, 0.7804, 0.2796], ["O", 0.3316, 0.8056, 0.0773], ["O", 0.3712, 0.5921, 0.9457], ["O", 0.9527, 0.7418, 0.3533], ["O", 0.2363, 0.5643, 0.4716], ["O", 0.028, 0.2682, 0.0352], ["O", 0.4929, 0.2244, 0.6441], ["La", 0.4726, 0.4475, 0.0485], ["La", 0.1442, 0.705, 0.3278], ["O", 0.3248, 0.0264, 0.5413], ["La", 0.1364, 0.3832, 0.1526], ["Sc", 0.4537, 0.1248, 0.507], ["Sc", 0.2247, 0.5318, 0.8435], ["Sc", 0.2543, 0.8397, 0.8129], ["O", 0.6853, 0.4668, 0.0613], ["O", 0.7573, 0.4609, 0.6937], ["O", 0.1799, 0.7057, 0.8826], ["O", 0.1383, 0.5127, 0.9974]]}, "structure_after_r2scan": {"lattice_angstrom": [[11.684, 0.036, 0.242], [0.036, 12.11, -0.185], [0.242, -0.185, 11.569]], "sites_fractional": [["La", 0.1721, 0.9321, 0.1369], ["La", 0.5142, 0.825, 0.5643], ["La", 0.9905, 0.6785, 0.9694], ["Sc", 0.9598, 0.3629, 0.4011], ["Sc", 0.2039, 0.9136, 0.5326], ["O", 0.4177, 0.1055, 0.8541], ["O", 0.1132, 0.7689, 0.5352], ["La", 0.7273, 0.3948, 0.2469], ["O", 0.8177, 0.7321, 0.1025], ["O", 0.7944, 0.937, 0.227], ["O", 0.9366, 0.3785, 0.8097], ["O", 0.5681, 0.0042, 0.556], ["O", 0.1575, 0.2229, 0.5752], ["La", 0.4392, 0.8877, 0.2451], ["O", 0.0631, 0.0018, 0.4976], ["O", 0.5234, 0.4648, 0.2591], ["O", 0.5422, 0.9081, 0.0506], ["O", 0.6325, 0.7074, 0.6558], ["Sc", 0.2116, 0.661, 0.6195], ["O", 0.8312, 0.5887, 0.8886], ["Sc", 0.0649, 0.3014, 0.8736], ["O", 0.6207, 0.6771, 0.8972], ["La", 0.6533, 0.3266, 0.586], ["O", 0.4933, 0.7524, 0.3794], ["La", 0.0084, 0.9839, 0.8486], ["O", 0.2652, 0.5693, 0.2097], ["Sc", 0.7529, 0.7364, 0.7875], ["La", 0.6859, 0.0426, 0.7113], ["O", 0.8869, 0.9982, 0.6872], ["O", 0.535, 0.4133, 0.8404], ["O", 0.5541, 0.6711, 0.1219], ["O", 0.3216, 0.7909, 0.6312], ["O", 0.6959, 0.8906, 0.8193], ["Sc", 0.3997, 0.9877, 0.9678], ["O", 0.1054, 0.7445, 0.1307], ["Sc", 0.9237, 0.5184, 0.71], ["La", 0.9262, 0.841, 0.5462], ["Sc", 0.5084, 0.2465, 0.8386], ["O", 0.0639, 0.1585, 0.788], ["O", 0.5268, 0.2665, 0.0132], ["La", 0.9598, 0.1547, 0.598], ["O", 0.2429, 0.8749, 0.3354], ["O", 0.2237, 0.9609, 0.9389], ["O", 0.176, 0.9535, 0.7094], ["O", 0.7825, 0.4052, 0.4356], ["La", 0.2629, 0.1332, 0.7203], ["La", 0.74, 0.5909, 0.5147], ["La", 0.7142, 0.0433, 0.3796], ["O", 0.3554, 0.0401, 0.1382], ["O", 0.093, 0.5618, 0.7268], ["La", 0.7555, 0.9117, 0.0261], ["O", 0.5631, 0.4982, 0.5428], ["O", 0.1439, 0.3606, 0.3629], ["La", 0.9247, 0.1647, 0.1665], ["O", 0.757, 0.1565, 0.5499], ["O", 0.6724, 0.2247, 0.7887], ["O", 0.0913, 0.0885, 0.2142], ["O", 0.3329, 0.3423, 0.1658], ["O", 0.7531, 0.8479, 0.4461], ["Sc", 0.7104, 0.6249, 0.031], ["La", 0.5081, 0.5667, 0.7349], ["Sc", 0.4838, 0.7566, 0.9819], ["O", 0.2131, 0.3603, 0.8063], ["O", 0.3865, 0.2406, 0.3861], ["O", 0.3186, 0.5487, 0.6941], ["O", 0.9813, 0.429, 0.5651], ["La", 0.3445, 0.4322, 0.3526], ["Sc", 0.2472, 0.6577, 0.0663], ["La", 0.4736, 0.1892, 0.193], ["Sc", 0.5566, 0.6274, 0.2831], ["O", 0.5209, 0.0492, 0.3328], ["O", 0.9319, 0.3777, 0.2304], ["O", 0.9656, 0.2022, 0.3978], ["O", 0.8679, 0.6756, 0.6528], ["O", 0.8914, 0.0479, 0.0061], ["O", 0.9021, 0.8211, 0.8845], ["O", 0.4233, 0.8504, 0.8554], ["O", 0.7068, 0.2045, 0.2422], ["O", 0.7195, 0.6243, 0.309], ["La", 0.1728, 0.4086, 0.5982], ["La", 0.1749, 0.1515, 0.383], ["La", 0.748, 0.3852, 0.8783], ["Sc", 0.8116, 0.7762, 0.2854], ["O", 0.3397, 0.7972, 0.09], ["O", 0.3732, 0.593, 0.9443], ["O", 0.9497, 0.7354, 0.363], ["O", 0.2286, 0.5685, 0.4746], ["O", 0.0442, 0.2684, 0.0372], ["O", 0.4697, 0.2216, 0.6434], ["La", 0.4693, 0.4513, 0.0516], ["La", 0.1446, 0.6985, 0.3385], ["O", 0.314, 0.0447, 0.5271], ["La", 0.1336, 0.3962, 0.1516], ["Sc", 0.4541, 0.1238, 0.4948], ["Sc", 0.2247, 0.5341, 0.8442], ["Sc", 0.2645, 0.8428, 0.8067], ["O", 0.6872, 0.4659, 0.0587], ["O", 0.7485, 0.4647, 0.692], ["O", 0.1841, 0.7135, 0.8721], ["O", 0.1347, 0.526, 0.0014]]}, "run_times": ["r²SCAN and HSE06 on the channel's crystal in our DFT code (8 atoms): 40 s on 16 vCPUs (AMD EPYC).", "melt, quench and vibrations of the glass with PET-MAD, 6 runs (100 atoms): 939 to 1,345 s each on 4 vCPUs (Intel Xeon).", "r²SCAN relaxation of the glass in our DFT code, 6 runs (100 atoms): 107 to 653 s each on 16 vCPUs (AMD EPYC, Intel Xeon).", "levels of the glass in our DFT code, once with HSE06 and twice with dielectric-dependent PBE0, 6 runs (100 atoms): 253 to 316 s each on 16 vCPUs (AMD EPYC).", "melt and quench of the insulator on the channel with PET-MAD, 10 runs (214 atoms): 508 to 1,032 s each on 16 vCPUs (AMD EPYC, Intel Xeon).", "r²SCAN relaxation of the stack in our DFT code, 10 runs (214 atoms): 209 to 1,281 s each on 16 vCPUs (AMD EPYC, Intel Xeon)."]}